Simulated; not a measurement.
{"formula": "Pd2AuTe3", "space_group": "P-3m1", "property": "plasma frequency and Fermi velocity", "method": {"name": "r²SCAN", "program": "The DFT code and BoltzTraP2 26.3.1", "known_error": "In our tests on 28 metals, its plasma frequencies missed the measured ones by 13% in the median and were mostly too high, most of all in the magnets Fe and FeSn, at 1.7 and 2.6 times the measured."}, "notes": ["BoltzTraP2 interpolated the bands from 4395 irreducible k-points. The sums over the Fermi surface are at 300 K, without spin–orbit coupling. The plasma frequency is Drude's, unscreened. All electrons are taken to have one mean free path λ, which isn't calculated. Correlations that make electrons heavier are left out."], "values": {"plasma_frequency_eV": 3.05, "rms_fermi_velocity_1e5_m_per_s": 4.62, "resistivity_times_mean_free_path_1e-16_ohm_m2": 27.1, "lowest_plasma_frequency_eV": 2.51, "highest_plasma_frequency_eV": 3.29, "resistivity_times_mean_free_path_along_best_axis_1e-16_ohm_m2": 23.8, "resistivity_times_mean_free_path_along_worst_axis_1e-16_ohm_m2": 37.5}, "structure": {"cell": {"a": 7.99, "c": 5.128}, "sites": [["Pd", "1a", 0, 0, 0], ["Pd", "3e", 0.5, 0, 0], ["Au", "2d", "1/3", "2/3", 0.335], ["Te", "6i", 0.1762, 0.8238, 0.7413]], "relaxed_in": "r²SCAN", "starting_structure": "a calculated one from the Alexandria database"}, "ground_state": {"method": "r²SCAN", "program": "dft", "energy_above_hull_meV_per_atom": 66, "magnetic_order": "none"}, "notes_on_the_results": {"notes": ["The plasma frequency is 3.29 eV in the ab plane and 2.51 along c, with a root mean square of 3.05. On their own k-mesh, these sums have 0.39 states per eV and atom at the Fermi level.", "The resistivity times λ is 23.8 × 10⁻¹⁶ Ω m² in the ab plane and 37.5 along c, with a harmonic mean of 27.1."]}, "run_times": {"this_property": ["r²SCAN single point with band energies, 16 runs (12 atoms, 200 k-points): from 13 s (bands at 37 k-points) to 87 s (bands at 769 k-points) on 16 vCPUs (Intel Xeon), summing to 12 min.", "BoltzTraP2, band interpolation and Boltzmann transport, 5 runs (12 atoms): from 5 s (7 bands, 108 irreducible k-points) to 22 s (7 bands, 1,539 irreducible k-points) on 4 vCPUs (AMD EPYC), summing to 47 s.", "BoltzTraP2, band interpolation and Boltzmann transport (12 atoms, 7 bands, 4,395 irreducible k-points): 85 s on 32 vCPUs (AMD EPYC).", "Together these used 4.0 vCPU-hours."]}}